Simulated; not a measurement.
{"formula": "Ti4Ir5Al", "space_group": "P4/mmm", "property": "Mössbauer parameters", "of": {"nucleus": "193Ir"}, "method": {"name": "r²SCAN", "program": "dft", "known_error": "These runs use's own PAW data, which differ from the ground state's."}, "notes": ["Spin–orbit coupling is left out, which can move the gradients at and beside Ir. In our tests it moved some heavy elements' by next to nothing, and Bi's in Bi₂Se₃ by over half."], "structure": {"cell": {"a": 3.167, "c": 14.658}, "sites": [["Ti", "2g", 0, 0, 0.0999], ["Ti", "2g", 0, 0, 0.3028], ["Ir", "1c", 0.5, 0.5, 0], ["Ir", "2h", 0.5, 0.5, 0.2007], ["Ir", "2h", 0.5, 0.5, 0.4019], ["Al", "1b", 0, 0, 0.5]], "relaxed_in": "r²SCAN", "starting_structure": "a calculated one from the Alexandria database"}, "values": {"sites": {"Ir1": {"isomer_shift_mm_per_s": 1.51, "quadrupole_splitting_mm_per_s": -1.58, "Vzz_1e21_V_per_m2": -10.3, "asymmetry": 0, "Vzz_axis": "along c (towards a neighbouring Ir)"}, "Ir2": {"isomer_shift_mm_per_s": 1.33, "quadrupole_splitting_mm_per_s": -1.86, "Vzz_1e21_V_per_m2": -12.0, "asymmetry": 0, "Vzz_axis": "along c (towards a neighbouring Ir)"}, "Ir3": {"isomer_shift_mm_per_s": 0.52, "quadrupole_splitting_mm_per_s": -2.08, "Vzz_1e21_V_per_m2": -13.5, "asymmetry": 0, "Vzz_axis": "along c (towards a neighbouring Ir)"}}, "mean_isomer_shift_mm_per_s": 1.04}, "ground_state": {"method": "r²SCAN", "program": "dft", "energy_above_hull_meV_per_atom": 110, "magnetic_order": "none"}, "notes_on_the_results": {"notes": ["The parameters are for atoms at rest. Velocities are for the γ ray of 73 keV. The splitting has the sign of eQVzz, for the ground level's tabulated quadrupole moment Q of +751 mb (Stone, IAEA, INDC(NDS)-0833, 2021). A site's number counts its element's sites in the structure's order.", "By Löwdin's projections in the DFT code, Ir1's d orbitals hold 8.02 electrons, and dxy + dx²−y² − (dxz + dyz)/2 − dz² is +0.08, with z along the axis of Vzz; Ir2's d orbitals hold 8.02 electrons, and dxy + dx²−y² − (dxz + dyz)/2 − dz² is +0.07, with z along the axis of Vzz; Ir3's d orbitals hold 8.10 electrons, and dxy + dx²−y² − (dxz + dyz)/2 − dz² is +0.09, with z along the axis of Vzz. These counts move charge from anions to cations, so they compare only between sites with like neighbours, and to about 0.03 electron. A positive imbalance makes Vzz more positive, but uneven p orbitals, which aren't counted, often outweigh it.", "The isomer shift is against Ir metal, from the density at the nucleus by a straight line that is fitted to the measured shifts of 7 sites. So few sites make the known error itself unsure, and five of them are complex ions, which we calculated in salts of our own choice."]}, "run_times": {"this_property": ["r²SCAN single point with electric field gradients (10 atoms, 2,592 k-points): 83 s on 4 vCPUs (Intel Xeon).", "r²SCAN single point with electric field gradients on a coarser k-mesh as a check (10 atoms, 1,176 k-points): 36 s on 4 vCPUs (Intel Xeon).", "r²SCAN single point (10 atoms, 676 k-points): 18 s on 4 vCPUs (AMD EPYC).", "Together these used 9.1 vCPU-minutes."]}}